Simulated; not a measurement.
{"material": "Ge/Si₀.₆₂₅Ge₀.₃₇₅ on Si(001)", "family": "junctions of silicon, germanium and tin", "design": {"substrate": "Si", "face": "001", "first": "Ge", "second": "Si0.625Ge0.375"}, "junction": "Ge/Si₀.₆₂₅Ge₀.₃₇₅ on Si(001)", "substrate": "Si", "face": "001", "method": "VASP. Each layer is strained to the substrate's lattice and relaxed in r²SCAN+rVV10. Its band edges are HSE06's, plus the shift that spin–orbit coupling gives the valence edge in r²SCAN. A superlattice of the two, relaxed in r²SCAN, lines them up. An alloy's conduction edge is the centre of its lowest unfolded valley. Its valence edge comes from the centre of its cell's three top levels, split again by the standard three-band formula, with its parents' calculated splitting under this strain and the cell's own strength of spin–orbit coupling.", "check_against_measurements": {"summary": "Against 19 measured junctions on (001), the barrier for holes missed by 0.10 eV on average, which passed narrowly. Most were measured by only one laboratory each, 17 have pure silicon as one side, and only three differ in tin, by up to 10%. The four barriers for electrons all join silicon to alloys with at most 35% germanium, so those in germanium-rich or tin alloys are unchecked, as are junctions of germanium with its tin alloys, the (110) face and the gaps.", "properties": {"barrier for holes": {"bar": "met", "least_change_taken_as_resolved": "0.2 eV"}, "barrier for electrons": {"bar": "missed, with only four measured junctions against the six needed, though those were 0.05 eV off on average", "least_change_taken_as_resolved": "0.2 eV"}}}, "limits": "The atoms are at rest and the interfaces abrupt. Each layer is taken as coherent and uniform, whether or not it could be grown so. This method's gaps are mostly too small, by up to about 0.3 eV in cubic III–V compounds, 0.5 in cubic II–VI ones and 0.9 in ZnO, so it can close a narrow gap that is really open. Against the centre of the top levels in cells of 256 atoms, in r²SCAN without spin–orbit coupling, an alloy's valence edge was mostly within 0.04 eV, but up to 0.12 too low in alloys of very unlike anions, whose highest, partly localised level lay up to 0.18 above it. The small cell also mixes the valleys, so the conduction edge can lie 0.3 eV above the cell's lowest level, and is then uncertain by about 0.1.", "definition": "A barrier is the step in energy that a carrier meets in passing from the first layer into the second, as the mean of the superlattice's two interfaces. For electrons it is the second layer's conduction edge less the first's, and for holes the first layer's valence edge less the second's.", "barriers_eV": {"HSE06": {"electrons": -0.268, "holes": 0.621}, "HSE06 with spin–orbit coupling": {"electrons": -0.268, "holes": 0.67}}, "alignment_as_calculated": "of type II, with electrons in the second layer and holes in the first, whose edges lie 0.19 eV apart (within the method's error of touching)", "first_layer": {"material": "Ge", "cell": "four atoms", "unstrained_a_by_Vegards_law_A": 5.65, "mean_strain_in_plane_percent": -3.86, "strain_along_growth_axis_percent": 2.84, "mean_tensile_stress_in_plane_GPa": -6.5, "mean_bond_lengths_A": {"Ge–Ge": 2.408}, "band_gap_eV": {"HSE06": 0.553, "HSE06 with spin–orbit coupling": 0.455}, "HSE06_valleys_above_conduction_edge_eV": {"Δ": [-0.0, -0.0, 0.68], "L": [0.13, 0.13, 0.13, 0.13], "X": [0.23, 0.23, 0.83], "Γ": [0.62]}, "r2SCAN_splitting_of_top_two_valence_bands_eV": 0.162, "structure_before_relaxing": {"cell_A": [[3.841, 0.0, 0.0], [0.0, 3.841, 0.0], [0.0, 0.0, 5.863]], "symbols": ["Ge", "Ge", "Ge", "Ge"], "positions_A": [[0.0, 0.0, 0.733], [1.92, 0.0, 2.199], [1.92, 1.92, 3.664], [0.0, 1.92, 5.13]]}, "structure_after_relaxing": {"cell_A": [[3.841, 0.0, 0.0], [0.0, 3.841, 0.0], [0.0, 0.0, 5.81]], "symbols": ["Ge", "Ge", "Ge", "Ge"], "positions_A": [[0.0, -0.0, 0.726], [1.92, 0.0, 2.179], [1.92, 1.92, 3.632], [-0.0, 1.92, 5.084]]}}, "second_layer": {"material": "Si0.625Ge0.375", "cell": "one special quasirandom structure of 32 atoms", "unstrained_a_by_Vegards_law_A": 5.514, "mean_strain_in_plane_percent": -1.49, "strain_along_growth_axis_percent": 0.84, "mean_tensile_stress_in_plane_GPa": -2.4, "mean_bond_lengths_A": {"Ge–Ge": 2.42, "Si–Ge": 2.379, "Si–Si": 2.345}, "band_gap_eV": {"HSE06": 0.906, "HSE06 with spin–orbit coupling": 0.856}, "HSE06_valleys_above_conduction_edge_eV": {"Δ": [0.0, 0.0, 0.19], "X": [0.15, 0.13, 0.27], "L": [0.74, 0.75, 0.74, 0.75], "Γ": [2.08]}, "splitting_of_top_two_valence_bands_from_its_parents_under_this_strain_eV": 0.073, "small_cells_own_highest_level_above_the_valence_edge_eV": -0.003, "structure_before_relaxing": {"cell_A": [[7.682, 0.0, 0.0], [0.0, 7.682, 0.0], [0.0, 0.0, 11.184]], "symbols": ["Si", "Si", "Si", "Si", "Si", "Si", "Si", "Ge", "Si", "Si", "Si", "Si", "Si", "Si", "Ge", "Ge", "Ge", "Si", "Si", "Si", "Ge", "Si", "Ge", "Ge", "Ge", "Ge", "Ge", "Si", "Ge", "Ge", "Si", "Si"], "positions_A": [[0.0, 0.0, 0.699], [1.92, 0.0, 2.097], [1.92, 1.92, 3.495], [0.0, 1.92, 4.893], [0.0, 0.0, 6.291], [1.92, 0.0, 7.689], [1.92, 1.92, 9.087], [0.0, 1.92, 10.485], [0.0, 3.841, 0.699], [1.92, 3.841, 2.097], [1.92, 5.762, 3.495], [0.0, 5.762, 4.893], [0.0, 3.841, 6.291], [1.92, 3.841, 7.689], [1.92, 5.762, 9.087], [0.0, 5.762, 10.485], [3.841, 0.0, 0.699], [5.762, 0.0, 2.097], [5.762, 1.92, 3.495], [3.841, 1.92, 4.893], [3.841, 0.0, 6.291], [5.762, 0.0, 7.689], [5.762, 1.92, 9.087], [3.841, 1.92, 10.485], [3.841, 3.841, 0.699], [5.762, 3.841, 2.097], [5.762, 5.762, 3.495], [3.841, 5.762, 4.893], [3.841, 3.841, 6.291], [5.762, 3.841, 7.689], [5.762, 5.762, 9.087], [3.841, 5.762, 10.485]]}, "structure_after_relaxing": {"cell_A": [[7.682, 0.0, 0.0], [0.0, 7.682, 0.0], [0.0, 0.0, 11.121]], "symbols": ["Si", "Si", "Si", "Si", "Si", "Si", "Si", "Ge", "Si", "Si", "Si", "Si", "Si", "Si", "Ge", "Ge", "Ge", "Si", "Si", "Si", "Ge", "Si", "Ge", "Ge", "Ge", "Ge", "Ge", "Si", "Ge", "Ge", "Si", "Si"], "positions_A": [[0.009, 0.004, 0.747], [1.897, -0.006, 2.121], [1.91, 1.916, 3.475], [0.004, 1.912, 4.871], [0.007, -0.002, 6.251], [1.895, 0.022, 7.629], [1.903, 1.916, 8.988], [0.039, 1.915, 10.455], [0.029, 3.839, 0.722], [1.897, 3.848, 2.121], [1.906, 5.766, 3.481], [0.036, 5.767, 4.891], [0.026, 3.84, 6.225], [1.894, 3.817, 7.628], [1.93, 5.765, 9.01], [-0.017, 5.769, 10.461], [3.835, -0.021, 0.726], [5.787, 0.024, 2.102], [5.772, 1.896, 3.501], [3.838, 1.91, 4.82], [3.834, 0.003, 6.246], [5.786, -0.028, 7.626], [5.778, 1.896, 9.016], [3.804, 1.914, 10.397], [3.811, 3.865, 0.697], [5.786, 3.815, 2.1], [5.775, 5.787, 3.508], [3.806, 5.769, 4.841], [3.811, 3.836, 6.216], [5.786, 3.872, 7.624], [5.753, 5.787, 9.038], [3.857, 5.772, 10.404]]}}, "superlattice_before_relaxing": {"cell_A": [[7.682, 0.0, 0.0], [0.0, 7.682, 0.0], [0.0, 0.0, 34.113]], "symbols": ["Ge", "Ge", "Ge", "Ge", "Ge", "Ge", "Ge", "Ge", "Ge", "Ge", "Ge", "Ge", "Ge", "Ge", "Ge", "Ge", "Ge", "Ge", "Ge", "Ge", "Ge", "Ge", "Ge", "Ge", "Ge", "Ge", "Ge", "Ge", "Ge", "Ge", "Ge", "Ge", "Ge", "Ge", "Ge", "Ge", "Ge", "Ge", "Ge", "Ge", "Ge", "Ge", "Ge", "Ge", "Ge", "Ge", "Ge", "Ge", "Si", "Si", "Si", "Si", "Si", "Si", "Si", "Ge", "Si", "Si", "Si", "Si", "Si", "Si", "Ge", "Ge", "Ge", "Si", "Si", "Si", "Ge", "Si", "Ge", "Ge", "Ge", "Ge", "Ge", "Si", "Ge", "Ge", "Si", "Si", "Si", "Si", "Si", "Si", "Si", "Si", "Si", "Si", "Ge", "Si", "Si", "Si", "Ge", "Ge", "Ge", "Si"], "positions_A": [[0.0, 0.0, 0.726], [1.92, 0.0, 2.179], [1.92, 1.92, 3.632], [0.0, 1.92, 5.084], [0.0, 0.0, 6.537], [1.92, 0.0, 7.989], [1.92, 1.92, 9.442], [0.0, 1.92, 10.895], [0.0, 0.0, 12.347], [1.92, 0.0, 13.8], [1.92, 1.92, 15.252], [0.0, 1.92, 16.705], [0.0, 3.841, 0.726], [1.92, 3.841, 2.179], [1.92, 5.762, 3.632], [0.0, 5.762, 5.084], [0.0, 3.841, 6.537], [1.92, 3.841, 7.989], [1.92, 5.762, 9.442], [0.0, 5.762, 10.895], [0.0, 3.841, 12.347], [1.92, 3.841, 13.8], [1.92, 5.762, 15.252], [0.0, 5.762, 16.705], [3.841, 0.0, 0.726], [5.762, 0.0, 2.179], [5.762, 1.92, 3.632], [3.841, 1.92, 5.084], [3.841, 0.0, 6.537], [5.762, 0.0, 7.989], [5.762, 1.92, 9.442], [3.841, 1.92, 10.895], [3.841, 0.0, 12.347], [5.762, 0.0, 13.8], [5.762, 1.92, 15.252], [3.841, 1.92, 16.705], [3.841, 3.841, 0.726], [5.762, 3.841, 2.179], [5.762, 5.762, 3.632], [3.841, 5.762, 5.084], [3.841, 3.841, 6.537], [5.762, 3.841, 7.989], [5.762, 5.762, 9.442], [3.841, 5.762, 10.895], [3.841, 3.841, 12.347], [5.762, 3.841, 13.8], [5.762, 5.762, 15.252], [3.841, 5.762, 16.705], [0.009, 0.004, 18.178], [1.897, 7.676, 19.552], [1.91, 1.916, 20.907], [0.004, 1.912, 22.302], [0.007, 7.68, 23.682], [1.895, 0.022, 25.06], [1.903, 1.916, 26.42], [0.039, 1.915, 27.886], [0.029, 3.839, 18.153], [1.897, 3.848, 19.552], [1.906, 5.766, 20.912], [0.036, 5.767, 22.323], [0.026, 3.84, 23.656], [1.894, 3.817, 25.059], [1.93, 5.765, 26.441], [7.665, 5.769, 27.892], [3.835, 7.661, 18.157], [5.787, 0.024, 19.533], [5.772, 1.896, 20.932], [3.838, 1.91, 22.251], [3.834, 0.003, 23.677], [5.786, 7.654, 25.057], [5.778, 1.896, 26.447], [3.804, 1.914, 27.828], [3.811, 3.865, 18.128], [5.786, 3.815, 19.531], [5.775, 5.787, 20.939], [3.806, 5.769, 22.272], [3.811, 3.836, 23.648], [5.786, 3.872, 25.055], [5.753, 5.787, 26.469], [3.857, 5.772, 27.836], [0.009, 0.004, 29.299], [1.897, 7.676, 30.673], [1.91, 1.916, 32.028], [0.004, 1.912, 33.423], [0.029, 3.839, 29.274], [1.897, 3.848, 30.673], [1.906, 5.766, 32.033], [0.036, 5.767, 33.443], [3.835, 7.661, 29.278], [5.787, 0.024, 30.654], [5.772, 1.896, 32.053], [3.838, 1.91, 33.372], [3.811, 3.865, 29.249], [5.786, 3.815, 30.652], [5.775, 5.787, 32.06], [3.806, 5.769, 33.393]]}, "superlattice_after_relaxing": {"cell_A": [[7.682, 0.0, 0.0], [0.0, 7.682, 0.0], [0.0, 0.0, 34.113]], "symbols": ["Ge", "Ge", "Ge", "Ge", "Ge", "Ge", "Ge", "Ge", "Ge", "Ge", "Ge", "Ge", "Ge", "Ge", "Ge", "Ge", "Ge", "Ge", "Ge", "Ge", "Ge", "Ge", "Ge", "Ge", "Ge", "Ge", "Ge", "Ge", "Ge", "Ge", "Ge", "Ge", "Ge", "Ge", "Ge", "Ge", "Ge", "Ge", "Ge", "Ge", "Ge", "Ge", "Ge", "Ge", "Ge", "Ge", "Ge", "Ge", "Si", "Si", "Si", "Si", "Si", "Si", "Si", "Ge", "Si", "Si", "Si", "Si", "Si", "Si", "Ge", "Ge", "Ge", "Si", "Si", "Si", "Ge", "Si", "Ge", "Ge", "Ge", "Ge", "Ge", "Si", "Ge", "Ge", "Si", "Si", "Si", "Si", "Si", "Si", "Si", "Si", "Si", "Si", "Ge", "Si", "Si", "Si", "Ge", "Ge", "Ge", "Si"], "positions_A": [[0.012, 0.008, 0.708], [1.922, 0.007, 2.176], [1.922, 1.924, 3.628], [-0.003, 1.921, 5.074], [-0.001, -0.001, 6.528], [1.922, -0.0, 7.984], [1.922, 1.92, 9.442], [-0.001, 1.921, 10.894], [-0.004, -0.001, 12.346], [1.914, -0.003, 13.799], [1.911, 1.913, 15.253], [0.01, 1.917, 16.74], [0.004, 3.833, 0.7], [1.922, 3.834, 2.162], [1.921, 5.758, 3.614], [-0.001, 5.76, 5.069], [-0.001, 3.842, 6.529], [1.922, 3.841, 7.984], [1.922, 5.761, 9.442], [-0.001, 5.76, 10.893], [-0.0, 3.842, 12.35], [1.915, 3.844, 13.812], [1.911, 5.768, 15.265], [0.005, 5.765, 16.751], [3.83, 0.005, 0.701], [5.76, 0.002, 2.153], [5.76, 1.92, 3.612], [3.845, 1.921, 5.076], [3.842, -0.001, 6.527], [5.761, -0.001, 7.985], [5.76, 1.921, 9.441], [3.842, 1.921, 10.902], [3.845, -0.001, 12.359], [5.768, -0.001, 13.816], [5.772, 1.921, 15.272], [3.832, 1.916, 16.698], [3.837, 3.836, 0.692], [5.76, 3.839, 2.153], [5.761, 5.761, 3.609], [3.842, 5.76, 5.069], [3.843, 3.842, 6.528], [5.761, 3.842, 7.985], [5.76, 5.761, 9.441], [3.843, 5.761, 10.901], [3.842, 3.842, 12.362], [5.768, 3.841, 13.815], [5.772, 5.76, 15.274], [3.838, 5.767, 16.708], [0.003, 0.005, 18.156], [1.888, 7.686, 19.544], [1.901, 1.913, 20.915], [0.002, 1.911, 22.313], [0.007, 7.678, 23.686], [1.895, 0.022, 25.062], [1.902, 1.916, 26.42], [0.04, 1.914, 27.894], [0.031, 3.836, 18.138], [1.887, 3.837, 19.556], [1.902, 5.769, 20.9], [0.039, 5.768, 22.323], [0.028, 3.842, 23.658], [1.894, 3.818, 25.06], [1.93, 5.765, 26.444], [7.664, 5.77, 27.899], [3.84, 7.688, 18.171], [5.795, 0.023, 19.535], [5.781, 1.895, 20.934], [3.839, 1.909, 22.247], [3.834, 0.002, 23.676], [5.786, 7.653, 25.058], [5.779, 1.896, 26.449], [3.802, 1.914, 27.829], [3.808, 3.836, 18.15], [5.795, 3.815, 19.532], [5.778, 5.787, 20.942], [3.802, 5.77, 22.266], [3.809, 3.836, 23.644], [5.786, 3.874, 25.055], [5.753, 5.788, 26.472], [3.857, 5.773, 27.836], [0.011, 0.004, 29.312], [1.903, 7.673, 30.688], [1.919, 1.923, 32.03], [0.007, 1.917, 33.4], [0.028, 3.84, 29.283], [1.902, 3.852, 30.676], [1.913, 5.76, 32.051], [0.027, 5.765, 33.436], [3.832, 7.66, 29.28], [5.781, 0.026, 30.657], [5.762, 1.894, 32.06], [3.834, 1.916, 33.397], [3.811, 3.867, 29.248], [5.78, 3.813, 30.657], [5.768, 5.789, 32.061], [3.814, 5.765, 33.421]]}, "run_times": ["r²SCAN+rVV10 relaxation of a strained layer in VASP, 2 runs (4 to 32 atoms): 154 to 1,399 s each on 16 vCPUs (Intel Xeon).", "r²SCAN and HSE06 levels of a strained layer in VASP, 2 runs (4 to 32 atoms): 197 to 1,446 s each on 16 vCPUs (AMD EPYC).", "r²SCAN levels of a strained layer, without and with spin–orbit coupling, in VASP, 2 runs (4 to 32 atoms): 65 to 461 s each on 16 vCPUs (Intel Xeon).", "r²SCAN relaxation of the superlattice in VASP (96 atoms): 2,346 s on 60 vCPUs (Intel Xeon)."]}